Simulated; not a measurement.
{"formula": "Ca3Au3Zn8", "space_group": "Immm", "property": "Bader charges", "method": {"name": "r²SCAN, with Bader's analysis of the density", "program": "our DFT code", "known_error": "In our tests on over 100 crystals, our DFT code's and VASP's mean charges of an element differed by 0.01 e in the median, and by about 0.3 e at most, in perchlorates, where our DFT code's match a calculation with all the electrons."}, "notes": ["Sites are numbered by element in the order of the structure's list, and are given only where an element's atoms differ by 0.05 e or more.", "A Bader charge is not an oxidation state: in a salt it's usually smaller, and in an alloy it also counts how the atoms share the space.", "Our own script averages the atoms' charges, and gives any maximum of the density on a bond between two like atoms of a non-metal or metalloid to those atoms.", "Electrons between the atoms, as in an electride, count as an atom's unless the density has a maximum there.", "The values leave out spin–orbit coupling."], "values": {"mean_charges_e": {"Ca": 1.4, "Au": -0.96, "Zn": -0.17}, "charges_of_unlike_sites_e": {"Au1": -0.86, "Au2": -1.01, "Zn1": -0.08, "Zn2": -0.25}, "mean_basin_volumes_Å3": {"Ca": 13.8, "Au": 24.8, "Zn": 18.2}}, "structure": {"cell": {"a": 4.335, "b": 9.239, "c": 13.068}, "sites": [["Ca", "2a", 0, 0, 0], ["Ca", "4i", 0, 0, 0.3211], ["Au", "2d", 0.5, 0, 0.5], ["Au", "4h", 0, 0.2402, 0.5], ["Zn", "8l", 0, 0.2754, 0.1274], ["Zn", "8l", 0, 0.3588, 0.3177]], "relaxed_in": "r²SCAN", "starting_structure": "a calculated one from the Alexandria database"}, "ground_state": {"method": "r²SCAN", "program": "our DFT code", "energy_above_hull_meV_per_atom": 55, "magnetic_order": "none"}, "run_times": {"this_property": ["Our DFT code, r²SCAN single point with Bader charges (14 atoms, 400 k-points): 32 s on 16 vCPUs (Intel Xeon)."]}}